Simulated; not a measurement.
{"formula": "RbCu2VS4", "space_group": "Ama2", "property": "electric field gradients and quadrupole couplings", "method": {"name": "r²SCAN", "program": "dft", "known_error": "In our tests on 74 crystals, 83 quadrupole couplings of various elements lay typically 10% from the measured ones, and within 25% four times in five, though small ones can be far off."}, "notes": ["The gradients are for atoms at rest. Vzz is the tensor's principal value of largest size. A coupling is the size of eQVzz/h, for the isotope's tabulated quadrupole moment Q (Stone, IAEA, INDC(NDS)-0833, 2021). A site's number counts its element's sites in the structure's order.", "The remaining notes are on the crystal's structure and ground state.", "r²SCAN puts Cu's and Ag's filled d levels too high, so such a compound's gap is typically 0.6 to 1.1 eV too narrow, and can close."], "structure": {"cell": {"a": 7.404, "b": 18.397, "c": 5.391}, "sites": [["Rb", "4b", 0.25, 0.1826, 0], ["Cu", "4a", 0, 0, 0.2629], ["Cu", "4b", 0.25, 0.396, 0.2464], ["V", "4b", 0.25, 0.3934, 0.7468], ["S", "4b", 0.25, 0.2991, 0.5096], ["S", "4b", 0.25, 0.4927, 0.5137], ["S", "8c", 0.0095, 0.3942, 0.9814]], "relaxed_in": "r²SCAN", "starting_structure": "a measured one from the Crystallography Open Database"}, "values": {"sites": {"Rb": {"Vzz_1e21_V_per_m2": -1.52, "asymmetry": 0.35, "isotope": "87Rb", "quadrupole_coupling_size_MHz": 4.9, "highest_NQR_line_MHz": 2.5}, "Cu1": {"Vzz_1e21_V_per_m2": -1.63, "asymmetry": 0.75, "Vzz_axis": "at 44° to its shortest bond (to S)", "isotope": "63Cu", "quadrupole_coupling_size_MHz": 8.67, "highest_NQR_line_MHz": 4.72}, "Cu2": {"Vzz_1e21_V_per_m2": -1.84, "asymmetry": 0.17, "Vzz_axis": "at 36° to its shortest bond (to S)", "isotope": "63Cu", "quadrupole_coupling_size_MHz": 9.79, "highest_NQR_line_MHz": 4.92}, "V": {"Vzz_1e21_V_per_m2": -0.55, "asymmetry": 0.31, "isotope": "51V", "quadrupole_coupling_size_MHz": 0.687, "highest_NQR_line_MHz": 0.146}, "S1": {"Vzz_1e21_V_per_m2": 3.79, "asymmetry": 0.56, "isotope": "33S", "quadrupole_coupling_size_MHz": 6.36, "highest_NQR_line_MHz": 3.34}, "S2": {"Vzz_1e21_V_per_m2": -1.04, "asymmetry": 0.7, "isotope": "33S", "quadrupole_coupling_size_MHz": 1.75, "highest_NQR_line_MHz": 0.945}, "S3": {"Vzz_1e21_V_per_m2": 3.68, "asymmetry": 0.46, "isotope": "33S", "quadrupole_coupling_size_MHz": 6.18, "highest_NQR_line_MHz": 3.2}}}, "ground_state": {"method": "r²SCAN", "program": "dft", "energy_above_hull_meV_per_atom": 0, "magnetic_order": "none"}, "notes_on_the_results": {"notes": ["By Löwdin's projections, Cu1's d orbitals hold 9.69 electrons, and dxy + dx²−y² − (dxz + dyz)/2 − dz² is +0.03, with z along the axis of Vzz; Cu2's d orbitals hold 9.69 electrons, and dxy + dx²−y² − (dxz + dyz)/2 − dz² is +0.02, with z along the axis of Vzz. These counts move charge from anions to cations, so they compare only between sites with like neighbours, and to about 0.03 electron. A positive imbalance makes Vzz more positive, but uneven p orbitals, which aren't counted, often outweigh it."]}, "run_times": {"this_property": ["r²SCAN single point with electric field gradients (16 atoms, 135 k-points): 44 s on 4 vCPUs (AMD EPYC).", "r²SCAN single point (16 atoms, 135 k-points): 60 s on 4 vCPUs (AMD EPYC).", "Together these used 6.9 vCPU-minutes."]}}